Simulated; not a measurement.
{"formula": "CoNpI6", "space_group": "C2/m", "property": "refractive index and optical absorption", "method": {"name": "r²SCAN+U+rVV10 by independent particles, moved to HSE06's gap, without excitons, local fields, phonons or spin–orbit coupling", "program": "dft", "known_error": "We have no test on magnets, and in our tests on 54 other crystals with direct gaps over 1.2 eV, it missed the refractive index measured below the gap by 3% on average."}, "notes": ["Spin–orbit coupling, which is left out, splits a partly filled f shell, and may change the gap and this spectrum markedly.", "The onsets share the error of HSE06's gap. We have no test on such magnets, and in our tests on four magnetic dioxides of actinides HSE06 missed the measured gap by 0.3 eV on average.", "The remaining notes are on the crystal's structure and ground state.", "A partly filled 5f shell has several states in r²SCAN, and a calculation can end in one that is up to 0.1 eV per atom above the lowest, with another gap and another ranking of the magnetic orders.", "The ground state's moments on neptunium are the spins alone, without the orbital moments that spin–orbit coupling brings. The real moments on neptunium, and their order, may be quite different, or they may vanish.", "r²SCAN puts the filled 5f levels of neptunium too high and the empty ones too low, so the real gap may be much wider than r²SCAN's, as it was by 1.5 to 2 eV in our tests of three dioxides.", "r²SCAN+U+rVV10 can choose the wrong magnetic order, or give one to a crystal that really has none."], "caution": "Some of these results are doubtful; see the notes after them.", "structure": {"cell": {"a": 7.215, "b": 12.546, "c": 6.971, "beta": 90.12}, "sites": [["Co", "2a", 0, 0, 0], ["Np", "2c", 0, 0, 0.5], ["I", "4i", 0.3233, 0, 0.7654], ["I", "8j", 0.1584, 0.1614, 0.2327]], "relaxed_in": "r²SCAN+U+rVV10 (U = 2.3 eV on Co)", "starting_structure": "a calculated one from the Alexandria database"}, "values": {"refractive_index_at_long_wavelengths": 2.24, "electronic_permittivity": 5.02, "refractive_index_at_589_nm": 2.54, "refractive_index_at_589_nm_by_polarisation": {"at 31° from a": 2.43, "at 32° from c": 2.59, "at 45° from b": 2.6}, "birefringence_at_long_wavelengths": 0.12, "birefringence_at_589_nm": 0.165, "abbe_number": null, "onset_of_direct_absorption_at_1_per_μm_eV": 2.08, "onset_above_band_gap_eV": 0.13, "onset_of_direct_absorption_at_10_per_μm_eV": 2.83, "direct_absorption_at_589_nm_per_μm": 1.7, "efficiency_of_an_ideal_solar_cell_0.5_μm_thick_by_direct_absorption_percent": 19.0}, "ground_state": {"method": "r²SCAN+U+rVV10", "program": "dft", "energy_above_hull_meV_per_atom": 11, "magnetic_order": "antiferromagnetic"}, "notes_on_the_results": {"notes": ["Every transition is moved up by 0.81 eV, which makes the least direct gap 2.00 eV, as in HSE06. The band gap in HSE06 is 1.96 eV, and without phonons nothing is absorbed between the two.", "The transition across r²SCAN+U+rVV10's least direct gap is forbidden or nearly so: its Kane energy 2|p|²/m is under 0.01 eV. The first transition at that point whose mean Kane energy is 1 eV or more lies 2.34 eV higher.", "Some polarisation reaches 1 per μm at 2.05 eV, and at 2.35 eV all of them do, a spread of 0.30 eV. The first polarisation lies at 34° from a and the last at 42° from b, 83° apart.", "Up to 9 eV, the mean ε₂, smoothed by 0.1 eV, has peaks of 3.1 at 3.8 eV, 5.7 at 5.5 eV and 7.1 at 8.1 eV.", "Light of 589 nm lies above the direct gap, so the index there is the real part of a complex one, which we haven't tested and which can change fast with the wavelength. The mean index rises by 0.1615 from 656 to 486 nm, for an Abbe number of 9.5, which doesn't count, since the crystal absorbs at or near those wavelengths.", "Sunlight (AM1.5G) offers 15.6 mA/cm² above the band gap of 1.96 eV, of which a film 500 nm thick on a mirror, with no reflection at its front, absorbs 12.5. With only the radiative loss of a perfect absorber with that gap, a film's efficiency would be 19.0%.", "In a magnet one shift for all transitions is crude, and those within an ion's own shell, which colour many such crystals, are missing. Local fields would lower the index and the absorption most for light polarised perpendicular to its chains. With Np, spin–orbit coupling could lower the edge by anything from almost nothing to about 1.2 eV, and no value from this spectrum is corrected for that. If p, d or f levels of Np and I form a band edge, spin–orbit coupling mixes them, which can brighten a weak or forbidden transition, though not one that parity forbids, and can shrink the spread between polarisations. r²SCAN+U+rVV10 misplaces the f levels of Np, so the transitions from or to them are unreliable.", "The remaining notes are on the crystal's structure and ground state.", "The crystal's relaxation moved far from the starting structure.", "The crystal's structure is within 0.1 Å of space group P-31m."]}, "run_times": {"this_property": ["HSE06 single point with band energies, 2 runs (16 atoms, 12 k-points, bands at 8 k-points, spin-polarised): 13 to 20 min each on 32 vCPUs (Intel Xeon).", "PBEsol+U single point, 2 runs (16 atoms, 4 k-points, spin-polarised): 34 s to 6.4 min each on 4 vCPUs (Intel Xeon).", "PBEsol+U search for the lowest filling of the orbitals (16 atoms, 4 k-points, spin-polarised, light settings): 5.1 min on 4 vCPUs (Intel Xeon).", "r²SCAN+U+rVV10 single point with independent-particle optics, 2 runs (16 atoms, 64 k-points, spin-polarised): 16 min (1 k-point for the optics, 63 empty bands) and 77 min (140 empty bands, k·p interpolation between the k-points) on 16 vCPUs (Intel Xeon).", "Together these used 43 vCPU-hours."]}}